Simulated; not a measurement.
{"formula": "Bi(SO4)F", "space_group": "C2/m", "property": "large polarons", "method": {"name": "r²SCAN, by Fröhlich's model and Feynman's solution of it, from the band masses, the Born charges and the vibrations at Γ", "program": "dft", "known_error": "In our tests on six simple semiconductors and halides, the electrons' coupling lay within 20% of the value that follows from measurements in five (listed by Devreese, arXiv:cond-mat/0004497) and was half of it in CuCl (whose measured phonon we took from memory), and holes, edges of d or f bands and compounds of Pb, Bi or Po weren't tested."}, "notes": ["Spin–orbit coupling is left out. Where an edge is made of the levels of Bi, other than s levels, it can change that carrier's mass severalfold, and the other values change with the mass.", "Masses are in electron masses, at the polar phonons' energy from each band edge, and α is the Fröhlich coupling. The model leaves out short-range forces, which can trap a carrier whatever its α.", "Here k is in the reciprocal vectors of the cell that is given.", "The remaining notes are on the crystal's structure and ground state.", "With spin–orbit coupling a gap in r²SCAN is usually too narrow, so it needn't be nearer the real one than the gap without."], "caution": "Some of these results are doubtful; see the notes after them.", "structure": {"cell": {"a": 9.209, "b": 7.071, "c": 6.586, "beta": 106.52}, "sites": [["Bi", "4i", 0.2072, 0, 0.1424], ["S", "4i", 0.3479, 0, 0.7253], ["O", "4i", 0.2408, 0, 0.5124], ["O", "4i", 0.4957, 0, 0.2784], ["O", "8j", 0.1849, 0.3339, 0.1517], ["F", "4i", 0.0233, 0, 0.8226]], "relaxed_in": "r²SCAN", "starting_structure": "a calculated one from the Alexandria database"}, "values": {"electron_frohlich_coupling": 3.84, "electron_polaron_binding_meV": 198, "electron_polaron_mass_m_e": 2.0, "hole_frohlich_coupling": 6.01, "hole_polaron_binding_meV": null, "hole_polaron_mass_m_e": null, "mean_longitudinal_polar_phonon_meV": 49}, "ground_state": {"method": "r²SCAN", "program": "dft", "energy_above_hull_meV_per_atom": 12, "magnetic_order": "none"}, "notes_on_the_results": {"notes": ["ε∞ is 3.17 and ε₀ is 15.4, and 1/ε∞ − 1/ε₀, as a mean over directions, is 0.250. The longitudinal polar modes that screen most lie between 24 and 152 meV. One mean stands for them only roughly.", "Electrons, at a point near k = (0.02, 0.42, −0.5): the conductivity mass is 0.66, and α uses ⟨√m⟩² = 0.74. Summed over the polar modes, α is 3.84, and with a mean phonon of 49 meV the length √(ħ/2mω) is 10.2 Å. The polaron is bound by 198 meV, and its mass is 2.0. With the band's anisotropy, the coupling is taken to add to the polaron's mass as α = 4.47 would in a round band. By direction and band, the masses run from about 0.36 to 2.0 or more, so one mass stands for them only roughly.", "Holes, at a point near k = (0.18, 0.48, 0.22): the conductivity mass is 1.6, and α uses ⟨√m⟩² = 1.8. Summed over the polar modes, α is 6.01, and with a mean phonon of 49 meV the length √(ħ/2mω) is 6.5 Å. The polaron is bound by 328 meV, and its mass is 26. With the band's anisotropy, the coupling is taken to add to the polaron's mass as α = 7.15 would in a round band. By direction and band, the masses run from about 1.0 to 6.3 or more, so one mass stands for them only roughly. The polaron's binding and mass count as no value, since so strongly coupled a carrier may well trap itself and hop, which a large polaron's model doesn't describe.", "The remaining notes are on the crystal's structure and ground state.", "Another structure of this formula, one built by analogy with a form of YSO₄F, in space group Pnma, lies 9 meV per atom below the crystal.", "Without spin–orbit coupling, a wide gap in r²SCAN of an oxide of Bi is typically within about 10% of the measured edge of absorption."]}, "run_times": {"this_property": ["r²SCAN DFPT Γ-point phonons, permittivity and Born charges with their ground state (14 atoms, 48 k-points, further k-points of its own for the field's response): 33 s on 16 vCPUs (AMD EPYC).", "r²SCAN single point with band energies, 2 runs (14 atoms, 48 k-points, bands at 393 k-points): 13 to 15 s each on 16 vCPUs (AMD EPYC).", "r²SCAN single point with band energies, 3 runs (14 atoms, 48 k-points): from 7 s (bands at 15 k-points) to 8 s (bands at 1 k-point) on 4 vCPUs (AMD EPYC), summing to 23 s.", "Together these used 18 vCPU-minutes."]}}